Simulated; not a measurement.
{"formula": "AgP3S6", "space_group": "P2/c", "property": "electronic permittivity and Born charges", "method": {"name": "HSE06 perturbation theory, with the ions held, on the structure from r²SCAN+rVV10", "program": "dft", "known_error": "In our tests of HSE06 on 19 crystals without moments, the electronic permittivity was typically 2% from the measured one, and at worst 35% too low."}, "notes": ["The indices and the reflectance, at normal incidence, hold well below the gap and above the vibrations, and the polarisability is by Clausius and Mossotti's relation. A single permittivity is a mean over directions, and the single index and the reflectance follow from the mean electronic permittivity. The principal indices are listed lowest first, and the birefringence is their spread.", "Tensors have x along a and y in the plane of a and b, and a Born tensor is that of the atom at its site's listed position, with a row for each direction of the field. An element's sites are numbered in the structure's order.", "The remaining notes are on the crystal's structure and ground state.", "r²SCAN+rVV10 puts Cu's and Ag's filled d levels too high, so such a compound's gap is typically 0.6 to 1.1 eV too narrow, and can close."], "caution": "Some of these results are doubtful; see the notes after them.", "values": {"electronic_permittivity": 6.41, "refractive_index": 2.53, "principal_refractive_indices": [2.125, 2.506, 2.905], "birefringence": 0.78, "reflectance_below_the_gap": 0.188, "electronic_polarisability_Å3_per_formula_unit": 33.2, "electronic_permittivity_tensor": [[4.87, 0, -1.12], [0, 6.28, 0], [-1.12, 0, 8.08]], "born_charges_e": [{"site": "Ag", "mean": 1.19, "tensor": [[0.83, 0, -0.23], [0, 1.56, 0], [-0.26, 0, 1.19]]}, {"site": "P1", "mean": 3.23, "tensor": [[2.35, 0, -1.47], [0, 2.68, 0], [-1.85, 0, 4.65]]}, {"site": "P2", "mean": 2.26, "tensor": [[0.47, -1.16, -0.51], [-0.52, 2.79, -0.23], [0.02, 1.22, 3.53]]}, {"site": "S1", "mean": -1.2, "tensor": [[-0.19, 0.12, 0.28], [0.36, -1.04, 0.51], [-0.3, 0.65, -2.38]]}, {"site": "S2", "mean": -1.89, "tensor": [[-1.19, 0.41, 1.01], [-0.05, -1.73, -0.41], [1.43, -1.06, -2.76]]}, {"site": "S3", "mean": -1.37, "tensor": [[-0.67, 0.22, 0.06], [0.13, -2.15, 0.53], [-0.1, 0.46, -1.3]]}]}, "structure": {"cell": {"a": 6.692, "b": 11.42, "c": 5.857, "beta": 104.94}, "sites": [["Ag", "2e", 0, 0.0472, 0.25], ["P", "2e", 0, 0.3805, 0.25], ["P", "4g", 0.1715, 0.2434, 0.7979], ["S", "4g", 0.2248, 0.2543, 0.4593], ["S", "4g", 0.2437, 0.3915, -0.0103], ["S", "4g", 0.2934, 0.0968, 0.9528]], "relaxed_in": "r²SCAN+rVV10", "starting_structure": "a calculated one from the Open Quantum Materials Database"}, "ground_state": {"method": "r²SCAN+rVV10", "program": "dft", "energy_above_hull_meV_per_atom": 44, "magnetic_order": "none"}, "notes_on_the_results": {"notes": ["Those differ slightly, which adds to the error of any difference between the runs, and can by itself fail a check.", "The field's first k-mesh was too coarse, so HSE06's response is from a finer one.", "The structure's stability wasn't tested in HSE06. In r²SCAN+rVV10 a vibration at Γ is imaginary, at 88i cm⁻¹."]}, "run_times": {"this_property": ["HSE06 single point (20 atoms, 12 k-points): 32 s on 16 vCPUs (Intel Xeon).", "HSE06 DFPT permittivity and Born charges with their ground state (20 atoms, 12 k-points): 14 min on 32 vCPUs (Intel Xeon).", "r²SCAN DFPT permittivity and Born charges with their ground state (20 atoms, 12 k-points): 99 s on 16 vCPUs (Intel Xeon).", "r²SCAN DFPT permittivity and Born charges with their ground state (20 atoms, 40 k-points, further k-points of its own for the field's response): 16 s on 16 vCPUs (AMD EPYC).", "HSE06 DFPT permittivity and Born charges with their ground state (20 atoms, 40 k-points, further k-points of its own for the field's response): 3.1 min on 32 vCPUs (Intel Xeon).", "Together these used 10 vCPU-hours."]}}